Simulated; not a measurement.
{"formula": "LaBiS", "space_group": "I4/mmm", "property": "relaxed structure and formation energy", "method": {"name": "r²SCAN+rVV10", "program": "dft"}, "notes": ["A learned potential took the relaxation's first steps, and DFT finished it. No distortion of lower symmetry was looked for, except any that an order of spins or orbitals brings, so the crystal may be unstable against one.", "The hull is built from a list of measured and predicted phases of these elements, in the same method. Most of those were relaxed by a learned potential and then loosely by DFT, which in a few left the potential's cell as it was.", "Without spin–orbit coupling, which lowers free atoms of Tl, Pb, Bi and Po, the cohesive energy is too high.", "The formation energy is relative to double hcp La, rhombohedral Bi and orthorhombic S₈."], "structure": {"cell": {"a": 4.282, "c": 18.19}, "sites": [["La", "4e", 0, 0, 0.1566], ["Bi", "4c", 0, 0.5, 0], ["S", "4e", 0, 0, 0.314]], "relaxed_in": "r²SCAN+rVV10", "before_relaxation": {"source": "a calculated one from the Alexandria database", "space_group": "I4/mmm", "cell": {"a": 4.305, "c": 18.358}, "sites": [["La", "4e", 0, 0, 0.1585], ["Bi", "4c", 0, 0.5, 0], ["S", "4e", 0, 0, 0.3142]]}}, "values": {"formation_energy_eV_per_atom": -1.723, "energy_above_hull_meV_per_atom": 9, "cohesive_energy_eV_per_atom": 5.01, "band_gap_eV": 0.0, "states_at_fermi_level_per_eV_per_atom": null, "unenhanced_sommerfeld_coefficient_mJ_per_K2_per_mol_of_atoms": null, "density_g_per_cm3": 7.57, "volume_Å3_per_atom": 27.79, "magnetic_order": "none", "formation_energy_with_spin_orbit_eV_per_atom": -1.719, "band_gap_with_spin_orbit_eV": 0.0, "states_at_fermi_level_with_spin_orbit_per_eV_per_atom": null, "dimensions_of_bonding": 3, "is_polar": false, "nearest_neighbours_Å": {"La–S": 2.86, "Bi–Bi": 3.03}, "neighbours": {"La": "5 S (1 at 2.86 and 4 at 3.07 Å) and 4 Bi at 3.56 Å", "Bi": "4 Bi at 3.03 Å and 4 La at 3.56 Å", "S": "5 La (1 at 2.86 and 4 at 3.07 Å) [SLa₅ square pyramid]"}, "lowest_mixture_of_other_formulas": [{"formula": "La2S3", "space_group": "Pnma", "share_of_atoms": 0.556, "formation_energy_eV_per_atom": -2.538, "structure_is_from": "the Materials Project"}, {"formula": "LaBi2", "space_group": "C2/m", "share_of_atoms": 0.333, "formation_energy_eV_per_atom": -0.887, "structure_is_from": "our own calculations"}, {"formula": "Bi", "share_of_atoms": 0.111}], "energy_above_that_mixture_meV_per_atom": -17}, "notes_on_the_results": {"notes": ["The values with spin–orbit coupling rest on a further run, with no atom moved. All the others leave it out. Its states at the Fermi level have no value with spin–orbit coupling, since the further runs, on their own k-points, don't agree well enough with the ground state.", "Through its 5 S, La shares edges with 8 La, and corners with 4 La (La–S–La 160°). That count leaves out Bi.", "The crystal lies 9 meV per atom above another structure of this formula, one built by analogy with a form of LaPS, in space group P4/nmm. That structure has a formation energy of −1.732 eV per atom and 27.8 Å³ per atom, and is listed with 12 atoms in its primitive cell. On its own mesh of k-points, that structure's gap is zero in r²SCAN+rVV10.", "No lower state came from starting with parallel spins.", "It has no gap, as the valence and conduction bands overlap, by at least 0.40 eV.", "With spin–orbit coupling it has no gap, as the valence and conduction bands overlap by at least 0.40 eV. Without it there is none, as they overlap by at least 0.40 eV. The two overlaps come from different k-points, so a change in them needn't all be the coupling's.", "No value is given for the states at the Fermi level or the Sommerfeld coefficient, since the k-mesh may be too coarse for them."], "on_the_method": {"known_error": "On compounds with a large volume per atom in our tests, it missed measured formation enthalpies by 0.06 eV per atom and volumes by 1.7% on average. Its competing phases and elements may have used any of our builds. Put on one zero, their energies agreed within 0.13 meV per atom in nine of ten, but about one magnetic run in fifty ended in another state."}}, "run_times": {"relaxation_and_ground_state": ["The learned potential PET-MAD, first guess at the structure, which DFT may not use (6 atoms): 18 s on 4 vCPUs (AMD EPYC).", "r²SCAN+rVV10 single point, 5 runs (6 atoms): from 7 s (243 k-points, light settings) to 11 s (243 k-points, spin-polarised, light settings) on 4 vCPUs (AMD EPYC), summing to 46 s.", "r²SCAN+rVV10 relaxation (6 atoms, 243 k-points, 5 steps): 14 s on 4 vCPUs (AMD EPYC).", "r²SCAN+rVV10 relaxation (6 atoms, 512 k-points, 5 steps): 8 s on 16 vCPUs (AMD EPYC).", "r²SCAN+rVV10 single point with band energies, 3 runs (6 atoms, 243 k-points): from 4 s (bands at 10 k-points) to 14 s (bands at 127 k-points) on 4 vCPUs (AMD EPYC), summing to 27 s.", "r²SCAN+rVV10 single point with band energies (6 atoms, 243 k-points, bands at 389 k-points): 7 s on 16 vCPUs (AMD EPYC).", "r²SCAN+rVV10 single point with density of states (6 atoms, 147 k-points, 1,176-point k-mesh for the density of states): 12 s on 4 vCPUs (AMD EPYC).", "r²SCAN+rVV10+SOC single point with density of states (6 atoms, 147 k-points, 1,176-point k-mesh for the density of states): 15 s on 16 vCPUs (AMD EPYC).", "r²SCAN+rVV10+SOC single point with band energies (6 atoms, 147 k-points, bands at 9 k-points): 6 s on 16 vCPUs (AMD EPYC).", "Together these used 17 vCPU-minutes."]}}